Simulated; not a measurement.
{"formula": "Ba3Ca2Si2N6", "space_group": "C2/c", "property": "Raman spectrum", "method": {"name": "harmonic modes at Γ, from force constants, Born charges and Raman tensors by perturbation theory in r²SCAN, with Placzek's formula for a powder's areas at 532 nm and 300 K, off resonance", "program": "The DFT code, with our own scripts for the modes, their symmetries and their areas", "known_error": "In our tests on 40 insulators, half of 110 measured Raman lines were met within 1.4%, and nine in ten within 7%; the line of largest area was the one that is measured strongest in 8 of 10 crystals (whose spectra we took from memory), and no efficiency was set against a measured one."}, "notes": ["Strongest means of largest area. Widths aren't calculated, and a narrow line may stand taller.", "Only a few kinds of bond are examined in naming a mode's motion, so it may also stretch others.", "The remaining notes are on the crystal's structure and ground state.", "The gap in r²SCAN is typically 20 to 30% too narrow, by our tests."], "caution": "Some of these results are doubtful; see the notes after them.", "structure": {"cell": {"a": 10.06, "b": 6.833, "c": 13.288, "beta": 101.51}, "sites": [["Ba", "4e", 0, 0.0964, 0.25], ["Ba", "8f", 0.0599, 0.2373, 0.9923], ["Ca", "8f", 0.152, 0.4406, 0.7174], ["Si", "8f", 0.221, 0.3511, 0.4205], ["N", "8f", 0.0637, 0.4535, 0.3707], ["N", "8f", 0.1671, 0.1036, 0.6613], ["N", "8f", 0.2126, 0.0908, 0.4461]], "relaxed_in": "r²SCAN", "starting_structure": "a calculated one from the Materials Project"}, "values": {"lines_allowed_by_symmetry": 39, "strongest_line_cm-1": 122, "strongest_line_percent_of_area": 9, "strongest_line_efficiency_1e-9_per_cm_per_sr": 98, "total_efficiency_1e-9_per_cm_per_sr": 1100, "lines": [{"frequency_cm-1": 58, "symmetry": "Bg", "area_percent_of_strongest": 11, "kinetic_energy_and_motion": "Ba 74%, Ca 18%"}, {"frequency_cm-1": 75, "symmetry": "Ag", "area_percent_of_strongest": 8, "kinetic_energy_and_motion": "Ba 79%"}, {"frequency_cm-1": 81, "symmetry": "Ag", "area_percent_of_strongest": 42, "kinetic_energy_and_motion": "Ba 87%"}, {"frequency_cm-1": 86, "symmetry": "Bg", "area_percent_of_strongest": 17, "kinetic_energy_and_motion": "Ba 94%"}, {"frequency_cm-1": 98, "symmetry": "Bg", "area_percent_of_strongest": 17, "kinetic_energy_and_motion": "Ba 95%"}, {"frequency_cm-1": 102, "symmetry": "Ag", "area_percent_of_strongest": 92, "kinetic_energy_and_motion": "Ba 99%"}, {"frequency_cm-1": 108, "symmetry": "Bg", "area_percent_of_strongest": 4, "kinetic_energy_and_motion": "Ba 82%"}, {"frequency_cm-1": 114, "symmetry": "Bg", "area_percent_of_strongest": 6, "kinetic_energy_and_motion": "Ba 87%"}, {"frequency_cm-1": 122, "symmetry": "Ag", "area_percent_of_strongest": 100, "kinetic_energy_and_motion": "Ba 94%"}, {"frequency_cm-1": 155, "symmetry": "Bg", "area_percent_of_strongest": 4, "kinetic_energy_and_motion": "Ca 49%, Ba 31%, N 18%"}, {"frequency_cm-1": 167, "symmetry": "Ag", "area_percent_of_strongest": 37, "kinetic_energy_and_motion": "Ca 37%, N 30%, Ba 28%"}, {"frequency_cm-1": 175, "symmetry": "Ag", "area_percent_of_strongest": 34, "kinetic_energy_and_motion": "Ca 75%, N 22%"}, {"frequency_cm-1": 183, "symmetry": "Bg", "area_percent_of_strongest": 95, "kinetic_energy_and_motion": "N 64%, Ca 22%; turns Si₂N₆ groups"}, {"frequency_cm-1": 202, "symmetry": "Bg", "area_percent_of_strongest": 64, "kinetic_energy_and_motion": "Ca 53%, N 30%"}, {"frequency_cm-1": 223, "symmetry": "Ag", "area_percent_of_strongest": 8, "kinetic_energy_and_motion": "N 65%, Ca 20%; turns Si₂N₆ groups"}, {"frequency_cm-1": 225, "symmetry": "Bg", "area_percent_of_strongest": 56, "kinetic_energy_and_motion": "N 40%, Ca 39%"}, {"frequency_cm-1": 235, "symmetry": "Ag", "area_percent_of_strongest": 22, "kinetic_energy_and_motion": "N 70%, Si 17%; turns Si₂N₆ groups"}, {"frequency_cm-1": 257, "symmetry": "Ag", "area_percent_of_strongest": 24, "kinetic_energy_and_motion": "Ca 90%"}, {"frequency_cm-1": 272, "symmetry": "Bg", "area_percent_of_strongest": 6, "kinetic_energy_and_motion": "N 43%, Ca 41%"}, {"frequency_cm-1": 288, "symmetry": "Bg", "area_percent_of_strongest": 1, "kinetic_energy_and_motion": "N 50%, Ca 35%; turns Si₂N₆ groups"}, {"frequency_cm-1": 306, "symmetry": "Ag", "area_percent_of_strongest": 11, "kinetic_energy_and_motion": "N 46%, Ca 33%, Si 20%; turns Si₂N₆ groups"}, {"frequency_cm-1": 342, "symmetry": "Bg", "area_percent_of_strongest": 91, "kinetic_energy_and_motion": "N 95%; bends Si₂N₆ groups"}, {"frequency_cm-1": 361, "symmetry": "Ag", "area_percent_of_strongest": 55, "kinetic_energy_and_motion": "N 95%; bends Si₂N₆ groups"}, {"frequency_cm-1": 414, "symmetry": "Ag", "area_percent_of_strongest": 7, "kinetic_energy_and_motion": "N 75%, Si 22%; bends Si₂N₆ groups"}, {"frequency_cm-1": 421, "symmetry": "Bg", "area_percent_of_strongest": 15, "kinetic_energy_and_motion": "N 59%, Si 36%; bends Si₂N₆ groups"}, {"frequency_cm-1": 441, "symmetry": "Ag", "area_percent_of_strongest": 40, "kinetic_energy_and_motion": "N 52%, Si 45%; bends Si₂N₆ groups"}, {"frequency_cm-1": 446, "symmetry": "Bg", "area_percent_of_strongest": "<1", "kinetic_energy_and_motion": "N 57%, Si 33%; bends Si₂N₆ groups"}, {"frequency_cm-1": 467, "symmetry": "Bg", "area_percent_of_strongest": 9, "kinetic_energy_and_motion": "Si 57%, N 39%; bends Si₂N₆ groups"}, {"frequency_cm-1": 469, "symmetry": "Ag", "area_percent_of_strongest": 25, "kinetic_energy_and_motion": "Si 57%, N 42%; bends Si₂N₆ groups"}, {"frequency_cm-1": 561, "symmetry": "Ag", "area_percent_of_strongest": 6, "kinetic_energy_and_motion": "N 61%, Si 39%; bends Si₂N₆ groups"}, {"frequency_cm-1": 574, "symmetry": "Bg", "area_percent_of_strongest": 5, "kinetic_energy_and_motion": "N 64%, Si 36%; bends Si₂N₆ groups"}, {"frequency_cm-1": 594, "symmetry": "Bg", "area_percent_of_strongest": 14, "kinetic_energy_and_motion": "N 94%; stretches Si–N antisymmetrically"}, {"frequency_cm-1": 596, "symmetry": "Ag", "area_percent_of_strongest": 19, "kinetic_energy_and_motion": "N 94%; stretches Si–N antisymmetrically"}, {"frequency_cm-1": 712, "symmetry": "Ag", "area_percent_of_strongest": 5, "kinetic_energy_and_motion": "N 93%; stretches Si–N symmetrically"}, {"frequency_cm-1": 712, "symmetry": "Bg", "area_percent_of_strongest": 9, "kinetic_energy_and_motion": "N 92%; stretches Si–N symmetrically"}, {"frequency_cm-1": 776, "symmetry": "Bg", "area_percent_of_strongest": 23, "kinetic_energy_and_motion": "N 63%, Si 37%; stretches Si–N antisymmetrically"}, {"frequency_cm-1": 781, "symmetry": "Ag", "area_percent_of_strongest": 60, "kinetic_energy_and_motion": "N 64%, Si 36%; stretches Si–N antisymmetrically"}, {"frequency_cm-1": 827, "symmetry": "Bg", "area_percent_of_strongest": 17, "kinetic_energy_and_motion": "N 71%, Si 29%; stretches Si–N symmetrically"}, {"frequency_cm-1": 828, "symmetry": "Ag", "area_percent_of_strongest": 55, "kinetic_energy_and_motion": "N 70%, Si 29%; stretches Si–N symmetrically"}], "optical_modes_by_where_symmetry_allows_them": {"Raman": "19Ag + 20Bg", "infrared": "18Au + 18Bu"}, "mean_electronic_permittivity": 5.36}, "ground_state": {"method": "r²SCAN", "program": "dft", "energy_above_hull_meV_per_atom": 0, "magnetic_order": "none"}, "notes_on_the_results": {"notes": ["The line at 183 cm⁻¹ is 95% as strong as the strongest, so a small error could make them change places.", "In the vibration at 122 cm⁻¹, with the largest move of an atom taken as 0.1 Å, the first-order changes of length include −0.02 to +0.03 Å for Ca–N (2.36 to 2.79 Å long, and changing most at 2.49) and −0.10 to +0.06 Å for Ba–N (2.62 to 3.02 Å long, and changing most at 2.85).", "For the three strongest lines, the sites with at least 15% of the kinetic energy are: Ba2 (88%) in the Ag line at 122 cm⁻¹; N2 (36%), N3 (22%) and Ca (22%) in the Bg line at 183 cm⁻¹; Ba2 (95%) in the Ag line at 102 cm⁻¹. An element's sites are numbered in the structure's order.", "With a least direct gap of only 2.14 eV in r²SCAN, the Raman strengths are rough, and in our test a gap of 1.2 eV gave ZnO the wrong strongest line. They grow fast as a gap narrows, so any error in the gap shows in them, and a laser of 2.33 eV that is near the real gap, or above it, gives other strengths, by resonance.", "A separate calculation of its harmonic spectrum, by frozen waves, found no imaginary mode at its own wavevectors."]}, "run_times": {"this_property": ["r²SCAN DFPT Γ-point phonons, permittivity and Born charges with their ground state (26 atoms, 36 k-points, further k-points of its own for the field's response): 2.3 min on 16 vCPUs (AMD EPYC).", "r²SCAN DFPT Raman tensors and χ⁽²⁾ with their ground state (26 atoms, 32 k-points, further k-points of its own for the field's response): 2.1 min on 16 vCPUs (AMD EPYC).", "Together these used 70 vCPU-minutes."]}}